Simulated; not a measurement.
{"formula": "MgTaOsAl", "space_group": "F-43m", "property": "Mössbauer parameters", "of": {"nucleus": "189Os"}, "method": {"name": "r²SCAN", "program": "dft", "known_error": "In our tests its isomer shifts missed 5 measured ones by 0.18 mm/s on average, of a range of 5.3."}, "notes": ["The parameters are for atoms at rest. They are calculated with harder PAW data than usual. Velocities are for the γ ray of 36.2 keV.", "The isomer shift is against a source of ¹⁸⁹Ir, from the density at the nucleus by a straight line that is fitted to the measured shifts of 5 sites. So few sites, none of them in an alloy, make the known error itself unsure, and three of them are complex ions, which we calculated in salts of our own choice.", "The values leave out spin–orbit coupling.", "The remaining notes are on the crystal's structure and ground state.", "In an intermetallic compound, boride, carbide or silicide of a transition metal, the gap in r²SCAN can be too wide as well as too narrow."], "structure": {"cell": {"a": 6.279}, "sites": [["Mg", "4a", 0, 0, 0], ["Ta", "4c", 0.25, 0.25, 0.25], ["Os", "4b", 0.5, 0.5, 0.5], ["Al", "4d", 0.75, 0.75, 0.75]], "relaxed_in": "r²SCAN", "starting_structure": "a calculated one from the Open Quantum Materials Database"}, "values": {"sites": {"Os": {"isomer_shift_mm_per_s": -0.69, "quadrupole_coupling_mm_per_s": 0}}}, "ground_state": {"method": "r²SCAN", "program": "dft", "energy_above_hull_meV_per_atom": 54, "magnetic_order": "none"}, "notes_on_the_results": {"notes": ["By Löwdin's projections, Os's d orbitals hold 7.19 electrons. These counts move charge from anions to cations, so they compare only between sites with like neighbours, and to about 0.03 electron."]}, "run_times": {"this_property": ["r²SCAN single point with electric field gradients (4 atoms, 9×9×9 k-mesh, 800 eV cutoff): 11 s on 4 vCPUs (Intel Xeon).", "r²SCAN single point (4 atoms, 9×9×9 k-mesh): 6 s on 4 vCPUs (Intel Xeon).", "Together these used 68 vCPU-seconds."]}}